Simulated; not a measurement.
{"formula": "TiMnCo2", "space_group": "P4/mmm", "property": "plasma frequency and Fermi velocity", "method": {"name": "r²SCAN", "program": "The DFT code and BoltzTraP2 26.3.1", "known_error": "In our tests on 28 metals, its plasma frequencies missed the measured ones by 13% in the median and were mostly too high, most of all in the magnets Fe and FeSn, at 1.7 and 2.6 times the measured."}, "notes": ["BoltzTraP2 interpolated the bands from 360 irreducible k-points. The sums over the Fermi surface are at 300 K, without spin–orbit coupling. The plasma frequency is Drude's, unscreened. All electrons are taken to have one mean free path λ, which isn't calculated. Correlations that make electrons heavier are left out.", "These are the figures of the magnetic order that is given, and can change much with that order.", "The remaining notes are on the crystal's structure and ground state.", "r²SCAN can give a metal moments that are too large, or that the real one lacks, and can choose the wrong order."], "values": {"plasma_frequency_eV": 3.43, "rms_fermi_velocity_1e5_m_per_s": 5.08, "resistivity_times_mean_free_path_1e-16_ohm_m2": 21.9, "lowest_plasma_frequency_eV": 2.93, "highest_plasma_frequency_eV": 3.65, "resistivity_times_mean_free_path_along_best_axis_1e-16_ohm_m2": 19.7, "resistivity_times_mean_free_path_along_worst_axis_1e-16_ohm_m2": 28.5, "spin_polarisation_of_current_percent": 68}, "structure": {"cell": {"a": 4.069, "c": 3.014}, "sites": [["Ti", "1a", 0, 0, 0], ["Mn", "1c", 0.5, 0.5, 0], ["Co", "2e", 0, 0.5, 0.5]], "relaxed_in": "r²SCAN", "starting_structure": "a calculated one from the Open Quantum Materials Database"}, "ground_state": {"method": "r²SCAN", "program": "dft", "energy_above_hull_meV_per_atom": 0, "magnetic_order": "ferrimagnetic"}, "notes_on_the_results": {"notes": ["The plasma frequency is 3.65 eV in the ab plane and 2.93 along c, with a root mean square of 3.43.", "The resistivity times λ is 19.7 × 10⁻¹⁶ Ω m² in the ab plane and 28.5 along c, with a harmonic mean of 21.9.", "The mean plasma frequency is 3.14 eV for the majority spin and 1.37 eV for the minority spin, which add in squares. In these sums the two spins have 0.17 and 0.04 states per eV and atom, with root-mean-square velocities of 5.20 and 4.57 × 10⁵ m/s. With one relaxation time, the current's spin polarisation is 68%, in favour of the majority spin."]}, "run_times": {"this_property": ["r²SCAN single point with band energies, 3 runs (4 atoms, 4,312 k-points, spin-polarised): from 11 s (bands at 150 k-points) to 13 s (bands at 320 k-points) on 16 vCPUs (AMD EPYC), summing to 36 s.", "BoltzTraP2, band interpolation and Boltzmann transport, 2 runs (4 atoms, 11 bands): 8 s (360 irreducible k-points) and 9 s (150 irreducible k-points) on 4 vCPUs (AMD EPYC).", "Together these used 11 vCPU-minutes."]}}